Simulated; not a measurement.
{"material": "amorphous SiO₂/largely crystalline HfO₂ with an oxide layer of 50% La and 50% Mg", "family": "dipole layers between amorphous silica and largely crystalline hafnia", "design": {"dopant": "La", "codopant": "Mg", "share": 50}, "added_cations_1e14_per_cm2": {"La": 3.63, "Mg": 3.63}, "method": "Learned potentials made this structure. NEP89 quenched the two films, and PET-MAD relaxed them, and then, with every mass set to 25 u, melted the middle of the stack at 5000 K, held it at 3200 K for 4.5 ps, cooled it to 1400 K in 9 ps and then to 100 K, and relaxed it. r²SCAN at 500 eV (PAW, Γ point, dipole correction) then relaxed it for up to 12 steps, towards 0.12 eV/Å. Atoms tagged 0 stayed where the potentials put them, and those tagged 2 moved as one body. The undoped stacks' and crystalline oxides' values were calculated beforehand in the DFT code, with the same PAW files. A threshold shift is the vacuum step of a blank, which is the same stack with a layer of HfO₂, less this stack's.", "check_against_measurements": "This method missed its check: for six elements, differences between mean shifts were 0.32 V off, where 0.25 was allowed and predicting no change gives 0.44. That supports a large change's direction, and not its size. The other quantities are unchecked.", "limits": "There is no silicon channel, gate metal or fixed charge, and the layer was put at the interface by hand. The potentials have no explicit long-range electrostatics. PET-MAD's energies favour large dipoles more than r²SCAN's do, so it probably exaggerates differences between layers. The slab's free faces can set its gap. The melt's height is fixed by an assumed volume for each oxide, which the added thickness mostly repeats.", "note": "This is one small glass. Its step scatters from glass to glass by 0.6 to 1.2 V, depending on the layer, so only the mean of many is a prediction. A state's shares are as the DFT code divides it among the atoms, and another division would give other shares.", "zero_of_the_shifts": "The blank only adds HfO₂ to HfO₂, which should shift nothing, yet its vacuum step lies 0.26 ± 0.05 V from that of the stack with no layer, for an unknown cause. So the zero of these shifts is unsure by about that much, and those from the blank were mostly more negative than the measured ones.", "threshold_shift_of_all_cells_V": {"mean": -0.512, "standard_error": 0.077, "cells": 128, "mean_from_the_stack_with_no_layer": -0.247}, "r2SCAN": {"vacuum_step_hafnia_less_silica_eV": -0.979, "slab_gap_eV": 4.294, "highest_filled_state_shares": {"O": 0.95, "Si": 0.0, "Hf": 0.05, "La": 0.0, "Mg": 0.0}, "lowest_empty_state_shares": {"O": 0.37, "Si": 0.02, "Hf": 0.2, "La": 0.39, "Mg": 0.02}, "threshold_shift_V": -0.36, "largest_force_left_eV_per_angstrom": 0.059, "dopants": {"La": {"effective_coordination_number": 5.92, "oxygen_bond_angstrom": 2.467, "share_of_its_oxygens_on_Si": 0.52, "share_of_its_oxygens_on_Hf": 0.57}, "Mg": {"effective_coordination_number": 3.8, "oxygen_bond_angstrom": 1.99, "share_of_its_oxygens_on_Si": 0.92, "share_of_its_oxygens_on_Hf": 0.08}}, "Si_O_Si_bridges": 38, "oxygens_on_one_Si": 20, "O_O_bonds": 0}, "structure_from_the_learned_potentials": {"cell_angstrom": [10.5, 10.5, 29.0], "elements": "O Si O O O O Si O O O Si O O O Si O O Si O Si O Si O O O Si O Si Si O Si Si O O O O Si O O O O O Si O O O O O Si Si Si Si O O O O O O O O Si O O Si Si Si O O Si O Si O Hf O O O Hf Hf Hf O O O Hf Hf O O O Hf Hf O O Hf O O O O Hf O O Hf Hf Hf O O O O O O Hf O Hf O O O O O Hf O Hf Hf O Hf O Hf O O O O O O Hf O Hf O O O O O Hf Hf O O O O O O La O O O Mg O La Mg La O La O Mg O Mg O", "tags": "101011110110010110111010100010111101110000100001001010100100000101101100222222211122122112121111122112221122211121212121212121212211221212111211111111111111111111", "positions_angstrom": [[7.8, 1.257, 13.508], [9.276, 6.598, 8.903], [2.665, 8.537, 11.986], [2.996, 5.014, 5.186], [8.915, 3.636, 13.737], [5.338, 2.295, 13.499], [2.103, 8.317, 16.538], [9.497, 6.131, 13.168], [1.563, 6.036, 6.917], [8.429, 6.292, 10.249], [0.115, 3.489, 10.318], [9.256, 2.443, 7.471], [2.486, 1.594, 8.911], [5.923, 10.352, 12.491], [8.118, 1.306, 7.36], [6.627, 2.122, 11.193], [4.136, 7.136, 13.885], [5.619, 5.34, 8.457], [0.222, 4.944, 11.069], [2.639, 0.285, 9.885], [1.793, 7.398, 15.258], [3.418, 9.474, 7.44], [5.474, 7.649, 17.65], [8.483, 7.932, 8.385], [1.271, 9.894, 10.171], [4.455, 5.193, 5.889], [5.246, 6.572, 5.527], [1.819, 4.564, 6.254], [0.512, 0.052, 13.99], [4.248, 5.209, 7.547], [1.226, 8.893, 11.48], [0.344, 6.104, 12.214], [3.563, 9.038, 16.468], [1.698, 5.927, 13.117], [0.328, 7.123, 8.85], [6.718, 7.427, 11.97], [6.415, 1.397, 12.639], [0.31, 7.54, 11.446], [0.644, 3.569, 8.758], [4.739, 2.2, 7.603], [10.146, 8.079, 6.476], [4.772, 8.794, 6.865], [5.019, 2.05, 15.059], [6.522, 4.073, 7.938], [7.016, 1.912, 6.326], [3.622, 9.763, 9.043], [6.17, 6.789, 7.985], [3.235, 0.712, 11.342], [5.922, 2.996, 6.847], [5.887, 7.631, 6.612], [7.9, 1.664, 10.261], [8.675, 8.676, 6.959], [0.796, 2.452, 11.301], [8.685, 10.321, 7.008], [9.001, 2.961, 10.336], [0.257, 4.085, 6.151], [2.465, 3.141, 6.775], [7.273, 5.669, 14.647], [2.119, 8.528, 7.293], [7.323, 1.287, 8.774], [10.026, 3.853, 7.604], [3.101, 0.407, 6.707], [5.366, 3.873, 5.587], [7.017, 6.106, 11.052], [0.922, 7.451, 7.356], [8.248, 5.071, 13.471], [7.304, 4.932, 12.147], [9.201, 5.213, 8.004], [2.762, 6.44, 14.276], [5.809, 5.512, 10.076], [3.167, 1.871, 7.455], [7.318, 8.254, 6.122], [9.687, 2.352, 22.284], [8.332, 9.356, 23.745], [3.082, 5.852, 23.754], [8.332, 5.852, 23.746], [9.7, 5.851, 22.277], [7.031, 4.1, 23.383], [9.7, 9.353, 22.276], [9.481, 5.72, 20.107], [1.328, 1.908, 16.811], [9.194, 7.969, 17.86], [1.785, 7.602, 23.384], [7.037, 7.603, 23.376], [9.407, 3.393, 17.888], [8.274, 0.616, 21.794], [5.882, 2.354, 23.812], [0.322, 2.094, 18.744], [8.295, 7.334, 19.615], [3.024, 4.094, 21.803], [1.209, 9.713, 16.539], [1.777, 0.604, 23.391], [3.868, 0.93, 17.87], [4.204, 9.414, 20.108], [8.114, 5.672, 17.958], [9.552, 2.464, 20.211], [2.776, 0.56, 16.15], [0.63, 2.352, 23.814], [5.553, 4.1, 21.999], [2.303, 3.817, 16.405], [3.141, 4.106, 19.578], [4.448, 5.852, 22.282], [0.304, 4.1, 22.001], [5.892, 5.857, 23.804], [6.896, 8.935, 19.72], [6.417, 3.975, 18.548], [3.036, 7.604, 21.8], [5.552, 0.606, 22.0], [4.436, 2.354, 22.291], [4.407, 2.351, 20.055], [3.122, 0.646, 19.76], [1.497, 7.686, 17.897], [5.893, 9.351, 23.806], [5.995, 2.743, 16.142], [5.563, 7.604, 21.988], [9.504, 9.26, 20.104], [7.03, 0.605, 23.383], [4.008, 3.743, 17.771], [4.447, 9.354, 22.284], [5.682, 9.354, 16.5], [3.073, 2.355, 23.772], [5.178, 7.607, 19.646], [8.274, 4.093, 21.795], [8.198, 4.028, 19.515], [0.64, 5.856, 23.808], [1.929, 2.45, 19.866], [3.081, 9.355, 23.756], [9.429, 0.542, 18.115], [0.304, 0.607, 22.001], [3.023, 0.616, 21.805], [5.598, 2.172, 18.248], [6.627, 8.618, 14.979], [1.779, 4.099, 23.39], [8.324, 2.354, 23.763], [4.056, 5.894, 20.029], [0.314, 7.603, 21.991], [3.174, 5.234, 15.314], [8.287, 7.604, 21.79], [7.898, 0.18, 19.533], [0.056, 9.319, 18.29], [6.647, 6.308, 19.942], [0.64, 9.35, 23.807], [1.326, 0.143, 19.16], [1.597, 4.486, 18.267], [4.849, 0.444, 15.372], [7.097, 1.975, 19.63], [9.405, 2.33, 15.583], [3.419, 2.426, 15.266], [0.473, 4.238, 15.74], [2.148, 0.094, 14.22], [9.436, 2.123, 12.388], [8.66, 0.528, 11.115], [10.283, 5.793, 17.311], [4.131, 9.654, 12.269], [8.162, 9.406, 12.949], [9.712, 10.2, 14.844], [6.114, 5.381, 16.85], [0.297, 9.753, 12.581], [6.023, 7.072, 13.806], [6.565, 0.254, 17.729], [2.043, 1.709, 12.532], [0.354, 1.673, 13.718]]}, "structure_after_r2SCAN": {"cell_angstrom": [10.5, 10.5, 29.0], "elements": "O Si O O O O Si O O O Si O O O Si O O Si O Si O Si O O O Si O Si Si O Si Si O O O O Si O O O O O Si O O O O O Si Si Si Si O O O O O O O O Si O O Si Si Si O O Si O Si O Hf O O O Hf Hf Hf O O O Hf Hf O O O Hf Hf O O Hf O O O O Hf O O Hf Hf Hf O O O O O O Hf O Hf O O O O O Hf O Hf Hf O Hf O Hf O O O O O O Hf O Hf O O O O O Hf Hf O O O O O O La O O O Mg O La Mg La O La O Mg O Mg O", "tags": "101011110110010110111010100010111101110000100001001010100100000101101100222222211122122112121111122112221122211121212121212121212211221212111211111111111111111111", "positions_angstrom": [[7.741, 1.033, 13.511], [9.276, 6.598, 8.903], [2.706, 8.402, 11.874], [2.996, 5.014, 5.186], [8.933, 3.378, 13.599], [5.25, 2.004, 13.412], [2.044, 7.853, 16.457], [9.542, 5.923, 13.168], [1.563, 6.036, 6.917], [8.431, 6.283, 10.238], [0.121, 3.387, 10.296], [9.256, 2.443, 7.471], [2.486, 1.594, 8.911], [5.94, 10.175, 12.318], [8.118, 1.306, 7.36], [6.655, 2.044, 11.2], [4.15, 6.737, 13.901], [5.619, 5.34, 8.457], [0.173, 4.828, 11.019], [2.608, 0.258, 9.876], [1.78, 6.846, 15.24], [3.418, 9.474, 7.44], [5.397, 7.181, 17.476], [8.483, 7.932, 8.385], [1.274, 9.801, 10.125], [4.455, 5.193, 5.889], [5.246, 6.572, 5.527], [1.819, 4.564, 6.254], [0.506, -0.196, 13.857], [4.248, 5.209, 7.547], [1.249, 8.732, 11.396], [0.375, 5.922, 12.189], [3.487, 8.591, 16.378], [1.753, 5.608, 13.004], [0.328, 7.123, 8.85], [6.724, 7.276, 11.988], [6.411, 1.21, 12.573], [0.373, 7.348, 11.422], [0.644, 3.569, 8.758], [4.739, 2.2, 7.603], [10.146, 8.079, 6.476], [4.772, 8.794, 6.865], [4.917, 1.612, 14.941], [6.522, 4.073, 7.938], [7.016, 1.912, 6.326], [3.622, 9.763, 9.043], [6.17, 6.789, 7.985], [3.203, 0.656, 11.34], [5.922, 2.996, 6.847], [5.887, 7.631, 6.612], [7.912, 1.597, 10.254], [8.675, 8.676, 6.959], [0.835, 2.345, 11.255], [8.685, 10.321, 7.008], [9.024, 2.857, 10.308], [0.257, 4.085, 6.151], [2.465, 3.141, 6.775], [7.297, 5.349, 14.588], [2.119, 8.528, 7.293], [7.323, 1.287, 8.774], [10.026, 3.853, 7.604], [3.101, 0.407, 6.707], [5.366, 3.873, 5.587], [7.04, 5.999, 11.032], [0.922, 7.451, 7.356], [8.297, 4.831, 13.398], [7.361, 4.785, 12.059], [9.201, 5.213, 8.004], [2.794, 5.987, 14.225], [5.801, 5.471, 10.07], [3.167, 1.871, 7.455], [7.318, 8.254, 6.122], [9.599, 1.829, 22.103], [8.244, 8.833, 23.564], [2.993, 5.329, 23.573], [8.243, 5.328, 23.565], [9.612, 5.328, 22.096], [6.942, 3.576, 23.202], [9.611, 8.83, 22.095], [9.397, 5.223, 19.938], [1.262, 1.462, 16.683], [9.094, 7.494, 17.668], [1.697, 7.078, 23.203], [6.948, 7.079, 23.195], [9.364, 2.908, 17.729], [8.185, 0.093, 21.613], [5.794, 1.831, 23.631], [0.227, 1.548, 18.581], [8.198, 6.833, 19.426], [2.935, 3.571, 21.622], [1.117, 9.218, 16.37], [1.689, 0.081, 23.21], [3.828, 0.433, 17.714], [4.115, 8.911, 19.928], [8.06, 5.183, 17.798], [9.468, 1.937, 20.04], [2.685, 0.09, 16.036], [0.541, 1.829, 23.633], [5.464, 3.576, 21.818], [2.239, 3.36, 16.28], [3.053, 3.629, 19.416], [4.359, 5.329, 22.101], [0.216, 3.576, 21.82], [5.804, 5.334, 23.623], [6.811, 8.442, 19.564], [6.37, 3.488, 18.382], [2.948, 7.081, 21.619], [5.463, 0.083, 21.819], [4.347, 1.83, 22.11], [4.329, 1.839, 19.904], [3.046, 0.148, 19.587], [1.421, 7.248, 17.821], [5.805, 8.827, 23.625], [5.91, 2.264, 16.026], [5.474, 7.08, 21.807], [9.422, 8.751, 19.931], [6.942, 0.082, 23.202], [3.944, 3.228, 17.636], [4.359, 8.831, 22.103], [5.604, 8.937, 16.383], [2.985, 1.832, 23.591], [5.084, 7.115, 19.477], [8.186, 3.57, 21.614], [8.139, 3.532, 19.344], [0.552, 5.332, 23.627], [1.851, 1.956, 19.644], [2.993, 8.832, 23.575], [9.331, 0.044, 17.95], [0.215, 0.083, 21.82], [2.934, 0.093, 21.624], [5.527, 1.7, 18.122], [6.631, 8.324, 14.875], [1.69, 3.576, 23.209], [8.236, 1.831, 23.582], [3.989, 5.391, 19.863], [0.226, 7.08, 21.81], [3.204, 4.694, 15.138], [8.199, 7.081, 21.609], [7.812, -0.304, 19.384], [-0.044, 8.826, 18.132], [6.554, 5.809, 19.726], [0.551, 8.826, 23.626], [1.256, -0.364, 18.982], [1.591, 4.133, 18.099], [4.76, -0.007, 15.192], [7.024, 1.494, 19.496], [9.285, 1.933, 15.442], [3.31, 1.961, 15.103], [0.452, 3.825, 15.59], [2.113, -0.304, 14.11], [9.52, 1.927, 12.298], [8.665, 0.438, 11.08], [10.241, 5.344, 17.165], [4.104, 9.586, 12.211], [8.112, 9.192, 12.878], [9.693, 10.008, 14.727], [6.031, 4.924, 16.717], [0.232, 9.539, 12.455], [6.031, 6.77, 13.769], [6.496, -0.208, 17.603], [2.104, 1.71, 12.561], [0.41, 1.434, 13.634]]}, "run_times": ["melt and quench of 2 cells with the learned potential PET-MAD, 64 runs (162 atoms): 2,331 to 4,431 s each on 4 vCPUs (AMD EPYC, Intel Xeon).", "r²SCAN relaxation, 128 runs (162 atoms): 132 to 919 s each on 16 vCPUs (AMD EPYC, Intel Xeon).", "HSE06 single point, 4 runs (162 atoms): 407 to 680 s each on 16 vCPUs (AMD EPYC, Intel Xeon)."]}